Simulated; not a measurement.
{"formula": "CaPd6Sb", "space_group": "P4/mmm", "property": "optical response and colour of a metal", "method": {"name": "r²SCAN", "program": "dft", "known_error": "In our tests on 21 metals, its reflectance near 633 nm missed the measured one by 4 percentage points in the median, but by 19 to 28 in copper, TiN and AuAl₂, and in an earlier test by 38 in VN."}, "notes": ["The spectrum is that of independent particles, without local fields or spin–orbit coupling. The free electrons' damping isn't calculated, but taken as 0.1 eV. The transitions between bands are smeared by 0.1 eV, and their lifetimes, which would smooth peaks and dips, are left out.", "A reflectance is a flat surface's at normal incidence, and the colour is that of its mirror reflection in daylight. They and ε are means over polarisations. The film is free-standing and has that mean ε, and the sunlight is AM1.5G. The sphere is far smaller than the wavelength, and a value for a range is a mean over photon energy.", "The lowest plasmon is taken as the first energy at which ε₁ rises through zero with an ε₂ under 2, or under 5 if that zero is sharp. The strongest peak of energy loss can lie far higher. Over 8 eV ε₁ often grazes zero, so the plasmon can be many eV wide, and another zero could have counted. Its energy hasn't been tested against measurement."], "structure": {"cell": {"a": 4.083, "c": 7.987}, "sites": [["Ca", "1a", 0, 0, 0], ["Pd", "1c", 0.5, 0.5, 0], ["Pd", "1d", 0.5, 0.5, 0.5], ["Pd", "4i", 0, 0.5, 0.2628], ["Sb", "1b", 0, 0, 0.5]], "relaxed_in": "r²SCAN", "starting_structure": "a calculated one from the Alexandria database"}, "values": {"unscreened_plasma_energy_of_free_electrons_eV": 3.91, "least_unscreened_plasma_energy_over_polarisations_eV": 3.62, "polarisation_of_plasmon_and_onset": "along c", "lowest_plasmon_eV": 9.95, "interband_onset_eV": null, "reflectance_percent": {"450 nm": 56, "550 nm": 59, "633 nm": 60, "650 nm": 60}, "permittivity_at_633_nm": {"ε1": -4.0, "ε2": 25}, "interband_ε2": {"0.5 eV": 31, "0.75 eV": 36, "1 eV": 38, "1.25 eV": 33, "1.5 eV": 32, "2 eV": 24, "3 eV": 12, "5 eV": 6.7}, "plasmonic_quality_−ε1/ε2_at_633_nm": 0.16, "colour_CIELAB": {"L*": 81, "a*": 0, "b*": 3, "C*": 3}, "sunlight_absorbed_by_an_opaque_piece_percent": 40, "daylight_through_a_10_nm_film_percent": 21, "width_of_hyperbolic_range_eV": 0.0, "absorption_of_a_small_sphere_in_water_um2_per_um3": {"400 to 700 nm": 16, "700 to 1350 nm": 4.2}, "mean_interband_ε2_from_800_to_2500_nm": 35}, "ground_state": {"method": "r²SCAN", "program": "dft", "energy_above_hull_meV_per_atom": 35, "magnetic_order": "none"}, "notes_on_the_results": {"notes": ["The free electrons' plasma energy is 3.91 eV (3.6 across c and 4.4 along c). The plasmon is given for light polarised along c, where the crystal conducts best. That polarisation's ε₁ first rises through zero at 0.78 eV, but with an ε₂ of 41 that is too damped to count as a plasmon. The lowest zero that is sharp, or has little loss, is the plasmon at 9.95 eV.", "Up to 8 eV, the mean ε₂ of the transitions between bands has a local peak of 38 at 0.9 eV. For light polarised along c, the ε₂ of the transitions between bands is already over 1 at 0.3 eV, the lowest energy that is looked at, so no onset is given. A clear window, in which it stays under 1 just above the plasmon, is looked for only where the plasmon lies under 5 eV.", "At 633 nm, depending on the polarisation, it reflects 62% across c and 55% along c, a contrast of 8 points by the unrounded values.", "The absorption of a small sphere of it in water has no strong, clear peak between 0.5 and 5 eV, but rises to 69 μm² per μm³ by 5 eV. The sphere's plasmon needs ε₁ near −3.5 and a small ε₂.", "From 1.01 eV to 1.66 eV, ε₁ is negative for one polarisation and positive for another, and that is the widest of several such stretches. But to count as hyperbolic it has to be larger in size than ε₂ in both, and no such range is 0.05 eV wide. Within that stretch it comes nearest at 1.41 eV, where ε is 9.7 + 35i across c and −9.1 + 32i along c."]}, "run_times": {"this_property": ["r²SCAN single point with independent-particle optics (8 atoms, 432 k-points, 144 bands, k·p interpolation between the k-points): 90 s on 4 vCPUs (AMD EPYC)."]}}